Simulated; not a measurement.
{"step": "CH3CH2CH2CH2* → CH3CH2CHCH2* + H*", "face": "Ru(10-11)", "about": "Part of a network of reactions for the thermal atomic layer deposition of Ru on itself. The slab was cut from the crystal at rev-vdW-DF2's lattice (a = 2.711, c = 4.276 Å), and is 6.5 Å thick, with its lowest 50% of atoms held. In rev-vdW-DF2 its surface energy is 10% above that of the lowest face that was tried, (0001). In rev-vdW-DF2's tests of this slab with Cl, CO and an adatom, a finer k-mesh than the energies' moved an energy of adsorption by up to 0.02 eV (1.0%), a wider cell (where the site was the same) by 0.008 eV (0.4%), and more held layers by 0.09 eV (4.8%), where the percentages are of those energies' mean size.", "method": "Plane-wave PAW DFT in our DFT code. rev-vdW-DF2 made the structures and vibrations, from starts that learned potentials proposed, and r²SCAN+rVV10, optB88-vdW and RPBE are single points on those structures. optB88-vdW is close kin to rev-vdW-DF2, so their agreement shows little, and RPBE has no dispersion, so it binds large fragments too weakly. A star marks what is adsorbed. Each fragment is alone in its cell on a clean face, where a film that grows is crowded and rough. Energies are electronic, with no zero-point energy unless they say so. The slab is Ru56, with its lowest 28 atoms held, in a cell of 0.93 nm² by 25 Å, with a dipole correction. Its k-mesh is 2×2 shifted for structures and 3×3 for energies, which are extrapolated from a Gaussian smearing of 0.2 eV. Each energy had a search for lower electronic states. rev-vdW-DF2's also tested for a magnet, and the other methods have spin only where it found one. Wavenumbers are with the slab held still, so by the reduced mass the stretch of a bond to one of its atoms is too low, by up to about half where that atom is much the lighter. Reactants and products are each at their lowest found, and apart, from runs that aren't among those timed here. Atoms count as bonded within 1.22 times the sum of their covalent radii plus 0.1 Å, and hollows of different stacking aren't told apart.", "search": "The learned potential PET-MAD began 18 scans and 40 guesses with the bonds half made, and refined the lowest, which it also tried at 24 other places. Another learned potential climbed from 32 copies of the lowest tops. DFT tried 4 of the lowest paths, and a lower one may exist. Moves between sites and conformers are taken to be faster than the step. One calculator jumped between all these structures, which is the likely cause of any warning on its trajectory's energy.", "known_errors": ["Against 15 barriers of small molecules on Ru, Rh, Ir and NiAl, derived from measurements (three are those of functionals that match molecular beams, one of them RPBE), the mean absolute error was 0.41 eV (46% of the mean size) in rev-vdW-DF2, 0.50 (55%) in r²SCAN+rVV10, 0.35 (39%) in optB88-vdW and 0.16 (18%) in RPBE. On average rev-vdW-DF2 put the 7 from the gas 0.56 eV (77%) too low, the 5 splittings on the surface 0.29 eV (31%) too low and the 3 recombinations 0.28 eV (22%) too high. In rev-vdW-DF2, 29 differences between them of over 0.2 eV (0.87 on average) were 58% off, and 86% had the right sign. So rev-vdW-DF2 missed our pass mark (0.2 eV and 25%, with differences under 50% off and 85% right in sign). RPBE met it. Trends between faces are barely tested. No measured case had a halogen, a precursor or a large ligand, or was on Mo or a silicide.", "A random 162 steps were searched again on PET-MAD alone, about three times as hard and from another seed. In rev-vdW-DF2 its top was over 0.1 eV lower (about 14% of a typical barrier) in 24, and that much higher in 11. Only 10 of the lower ones were converged saddles that lead to the products, and those were at most 0.5 eV lower.", "As a test of the program alone, VASP made r²SCAN+rVV10 single points on the same structures for 1099 steps of smaller fragments without spin. Its barriers differed from our DFT code's by a mean 0.004 eV (0.6% of their mean size), and by at most 0.03."], "outcome": "The top is a saddle that was converged on DFT's forces, with a negative curvature along its mode. DFT relaxations from its two sides gave the structures before and after it. Those could stop at 0.05 eV/Å, so either may be a shelf and no true minimum.", "top_above_the_reactants_eV": {"rev-vdW-DF2": 0.19, "r²SCAN+rVV10": 0.19, "optB88-vdW": 0.22, "RPBE": 0.22, "range": "0.03 eV, 15% of their mean size (0.03 eV without RPBE)"}, "reaction_energy_eV": {"rev-vdW-DF2": -0.49, "r²SCAN+rVV10": -0.57, "optB88-vdW": -0.45, "RPBE": -0.3, "range": "0.27 eV, 60% of their mean size (0.12 eV without RPBE)", "signs": "agree"}, "rates": {"about": "By transition-state theory, at kT/h over the highest in free energy of the top and the two sides, with no tunnelling, diffusion or count of equivalent paths. Where two fragments meet, a constant is per site, and is to be multiplied by both coverages. The adsorbate's atoms vibrate harmonically on a rigid slab, with imaginary modes and those under 50 cm⁻¹ raised to that, which understates the entropy of what is loosely bound.", "°C": [200, 300, 400], "forward": {"rev-vdW-DF2_zero_point_change_to_the_top_eV": -0.1, "rev-vdW-DF2_prefactor_over_the_top_at_300_°C_per_s": "6.3e+12", "log10_rate_constant_per_s": {"rev-vdW-DF2": [11.9, 12.1, 12.2], "r²SCAN+rVV10": [11.8, 12.0, 12.2], "optB88-vdW": [11.5, 11.8, 12.0], "RPBE": [11.5, 11.8, 12.0], "range": [0.4, 0.3, 0.2], "range_without_RPBE": [0.4, 0.3, 0.2]}}, "backward": {"rev-vdW-DF2_zero_point_change_to_the_top_eV": 0.01, "rev-vdW-DF2_prefactor_over_the_top_at_300_°C_per_s": "2.1e+13", "log10_rate_constant_per_s": {"rev-vdW-DF2": [5.9, 7.3, 8.2], "r²SCAN+rVV10": [5.0, 6.5, 7.6], "optB88-vdW": [5.9, 7.2, 8.2], "RPBE": [7.6, 8.6, 9.4], "range": [2.6, 2.1, 1.8], "range_without_RPBE": [0.9, 0.8, 0.6]}}}, "in_rev-vdW-DF2": {"apart": {"CH3CH2CH2CH2*": "C to 3 Ru; C to 1 Ru; H to 1 Ru", "CH3CH2CHCH2*": "C to 2 Ru (×2); H to 1 Ru", "H*": "H to 3 Ru"}, "along_the_path": {"before": {"eV_against_the_top_on_the_structures_mesh": -0.16, "parting_C4–H5_Å": 1.18, "bonded": "C to 3 Ru; H to 1 Ru (×2); C to 1 Ru"}, "top": {"eV_against_the_top_on_the_structures_mesh": 0.0, "parting_C4–H5_Å": 1.51, "bonded": "C to 3 Ru; C to 1 Ru; H to 1 Ru"}, "after": {"eV_against_the_top_on_the_structures_mesh": -0.5, "parting_C4–H5_Å": 2.84, "bonded": "C to 3 Ru; H to 1 Ru; C to 1 Ru; H to 2 Ru"}}, "at_the_top": {"bonds_to_the_slab_Å": {"C1–Ru(s)": [2.21, 2.33, 2.33], "C4–Ru(s)": [2.23], "H5–Ru(s)": [1.7]}, "own_bonds_Å": {"C1–H3": 1.14, "C1–C4": 1.48, "C4–C7": 1.52, "C7–C10": 1.53}, "bader_charge_e": -0.27, "bader_charges_e": {"C1": -0.31, "C4": -0.07, "C7": 0.06, "C10": 0.02}, "work_function_eV": {"clean": 5.2, "with_it": 4.3}, "d_band_centre_of_the_bonded_atoms_when_clean_eV": -1.38, "largest_move_of_a_slab_atom_Å": 0.11, "wavenumbers_cm-1": "864i 41 73 101 156 189 252 323 342 421 475 558 645 772 848 995 1013 1031 1059 1094 1108 1159 1234 1244 1271 1330 1364 1413 1443 1444 1768 2507 2553 2899 2924 2945 2981 2989 3015", "structure_Å": "C1 0.00 0.00 1.63; H2 0.45 -0.99 1.97; H3 -1.13 -0.08 1.80; C4 0.61 1.17 2.31; H5 1.09 2.32 1.46; H6 -0.14 1.83 2.77; C7 1.82 0.92 3.20; H8 1.45 0.39 4.10; H9 2.51 0.24 2.68; C10 2.54 2.20 3.62; H11 2.98 2.70 2.75; H12 3.36 1.97 4.32; H13 1.86 2.90 4.12; Ru(s) -1.39 -0.03 -0.24; Ru(s) 0.86 -1.45 0.02; Ru(s) 0.88 1.33 0.10"}}, "run_times": ["a search for a fragment's poses with the learned potential PET-MAD (69 atoms): 324 s on 16 vCPUs (Intel Xeon).", "a search for a step's saddles with the learned potential PET-MAD (69 atoms): 572 s on 16 vCPUs (Intel Xeon).", "rev-vdW-DF2 search for a saddle and its ends in our DFT code, with the learned potential PET-MAD choosing the steps, 2 runs (69 atoms): 273 to 912 s each on 16 vCPUs (AMD EPYC, Intel Xeon).", "rev-vdW-DF2 relaxation of a slab in our DFT code (56 atoms): 27 s on 16 vCPUs (AMD EPYC).", "rev-vdW-DF2 single point on a slab in our DFT code, with a search for lower electronic states, 3 runs (56 to 69 atoms): 19 to 386 s each on 16 vCPUs (AMD EPYC).", "r²SCAN+rVV10 single point on a slab in our DFT code, with a search for lower electronic states, 2 runs (56 to 69 atoms): 107 to 484 s each on 16 vCPUs (AMD EPYC, Intel Xeon).", "optB88-vdW single point on a slab in our DFT code, with a search for lower electronic states, 2 runs (56 to 69 atoms): 43 to 68 s each on 16 vCPUs (AMD EPYC, Intel Xeon).", "RPBE single point on a slab in our DFT code, with a search for lower electronic states, 2 runs (56 to 69 atoms): 29 to 227 s each on 16 vCPUs (AMD EPYC, Intel Xeon).", "searches for saddles and their ends with a learned potential, and not DFT (69 atoms): 17 s on one shared H100.", "rev-vdW-DF2 force constants of an adsorbate by finite differences in our DFT code, 3 runs (69 atoms): 346 to 661 s each on 16 vCPUs (AMD EPYC, Intel Xeon)."]}